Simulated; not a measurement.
{"formula": "CsTlZnF6", "space_group": "Imma", "property": "Bader charges", "method": {"name": "r²SCAN, with Bader's analysis of the density", "program": "our DFT code", "known_error": "In our tests on over 100 crystals, our DFT code's and VASP's mean charges of an element differed by 0.01 e in the median, and by about 0.3 e at most, in perchlorates, where our DFT code's match a calculation with all the electrons."}, "notes": ["Sites are numbered by element in the order of the structure's list, and are given only where an element's atoms differ by 0.05 e or more.", "A Bader charge is not an oxidation state: in a salt it's usually smaller, and in an alloy it also counts how the atoms share the space.", "Our own script averages the atoms' charges, and gives any maximum of the density on a bond between two like atoms of a non-metal or metalloid to those atoms.", "The values leave out spin–orbit coupling.", "The remaining notes are on the crystal's structure and ground state.", "The gap of a halide in r²SCAN is typically 25 to 35% too narrow, by our tests."], "structure": {"cell": {"a": 7.533, "b": 7.953, "c": 10.785}, "sites": [["Cs", "4e", 0, 0.25, 0.5855], ["Tl", "4a", 0, 0, 0], ["Zn", "4c", 0.25, 0.25, 0.25], ["F", "4e", 0, 0.25, 0.2941], ["F", "4e", 0, 0.25, 0.9069], ["F", "16j", 0.2181, 0.0667, 0.1183]], "relaxed_in": "r²SCAN", "starting_structure": "a calculated one from the Alexandria database"}, "values": {"mean_charges_e": {"Cs": 0.95, "Tl": 1.93, "Zn": 1.54, "F": -0.74}, "charges_of_unlike_sites_e": {"F1": -0.78, "F2": -0.72, "F3": -0.73}, "mean_basin_volumes_Å3": {"Cs": 39.2, "Tl": 15.3, "Zn": 8.4, "F": 15.9}}, "ground_state": {"method": "r²SCAN", "program": "our DFT code", "energy_above_hull_meV_per_atom": 4, "magnetic_order": "none"}, "notes_on_the_results": {"notes": ["The basins leave out 2% of the cell, where the density is under 0.001 electrons per bohr³."]}, "run_times": {"this_property": ["Our DFT code, r²SCAN single point with Bader charges (18 atoms, 5×5×5 k-mesh): 39 s on 4 vCPUs (Intel Xeon)."]}}